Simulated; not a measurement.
{"title": "Diffusion of Ca through Mo, by vacancies", "series": ["Ca in elemental metals, on the host's site", "Guests in Mo, on the host's site"], "method": "Plane-wave PAW DFT in our DFT code, in a neutral periodic cell of the ideal crystal, of fixed size, at 0 K, with no zero-point energy or spin–orbit coupling. The learned potential PET-OMat-S 1.0 proposed starting structures, and gives none of the values. r²SCAN relaxed them with quicker settings: a 2×2×2 k-mesh, a smearing of 0.2 eV, coarser grids, larger cores for a host's late metals, and plane waves that fade out around 390 eV. r²SCAN's energies are single points at those structures, on a 5×5×5 mesh (interpolated from a coarser one) with that cutoff at 450 eV and a search for lower electronic and magnetic states, and are extrapolated from a smearing of 0.1 eV to none. PBEsol, RPBE and optB86b-vdW gave single points on the coarse mesh, with spin only where r²SCAN has moments and with those structures stretched to each one's own lattice, and take r²SCAN's correction for the mesh.", "search": "The potential found 4 forms and tried 19 paths between them. r²SCAN then made 5 relaxations, screened the saddles that could matter by single points, and made 2 climbing-image elastic bands, from bent starts. No saddle's vibrations were calculated. The search allows one vacancy, within 5.0 Å of the guest, and at most one host atom on a wrong site, so it leaves out clusters of vacancies. This is diffusion through the perfect lattice, while in a real film grain boundaries are often much faster.", "definitions": "The migration barrier is the highest saddle of the lowest path found on which the guest can travel without end, over the defect's lowest form. The pair has to travel as a whole, so the vacancy must also get round the guest, or leave it and come back. A binding energy is positive where the two attract. The activation energies are the highest saddle over the lone guest on its site, with and without the cost of making the vacancy, and hold at low temperature while few guests are paired. But where a vacancy costs less than the binding energy, most guests on these sites are paired in equilibrium, so the one with equilibrium vacancies counts from the pair, and equals the migration barrier. Clusters aren't allowed for. A guest that prefers another sort of site has to pay that difference too. A removed host atom joins the host. A relaxation volume is by how much the defect would swell a free crystal, and directions are on the conventional cell's three axes.", "known_errors": "Against measurements, the main method's activation energies were 7% off on average (0.23 eV, and at worst 32% too low, for Pt in Pt) for self-diffusion in 9 metals, and 6% off on average (0.22 eV, and at worst 17% too high, for Al in Zr) for 14 solutes in Ni, W, Ti and Zr. Differences between guests in one host were off by 0.28 eV, which is 74% of their mean size, and 10 of the 11 over 0.3 eV had the right sign. That misses our mark for the differences. The barrier wasn't checked apart from the other terms. In tests, a final mesh 1.6 times as dense moved 9 barriers by 0.01 eV on average (0.4% of their size, and 0.03 eV at most), and 21 vacancies' formation energies by 0.03 eV on average (1.4% of their size, and 0.13 eV at most). Cells of twice the size moved 14 barriers by 0.09 eV on average (3.0% of their size, and 0.39 eV at most), and 12 vacancies' formation energies by 0.07 eV on average (2.3% of their size, and 0.29 eV at most). VASP in our DFT code's place moved 7 barriers by 0.01 eV on average (0.3% of their size, and 0.02 eV at most), and 4 vacancies' formation energies by 0.01 eV on average (0.3% of their size, and 0.02 eV at most). The search can miss a lower path or form. Of 53 routes that a test searched again, twice as hard and with other potentials, 4 ended with a saddle or a resting form over 0.1 eV lower, and 2 with one that much higher, by up to 23% of the barrier. Binding energies are less sure in proportion. The denser mesh moved 7 of them by 0.03 eV on average (9% of their size, and 0.06 eV at most), and the larger cells moved 10 by 0.04 eV (10%, and 0.14 eV at most).", "host": {"name": "Mo", "structure": "body-centred cubic", "space_group": "Im-3m (229)", "r²SCAN lattice constants, Å": [3.151, 3.151, 3.151], "r²SCAN bulk modulus, GPa": 273, "supercell": "108 sites, at least 13.37 Å from their images"}, "values": {"migration barrier, eV": {"r²SCAN": 1.64, "PBEsol": 1.53, "RPBE": 1.49, "optB86b-vdW": 1.46}, "vacancy's formation energy, eV": {"r²SCAN": 3.11, "PBEsol": 2.98, "RPBE": 2.79, "optB86b-vdW": 2.9}, "activation energy with equilibrium vacancies, eV": {"r²SCAN": 4.14, "PBEsol": 3.99, "RPBE": 3.7, "optB86b-vdW": 3.86}, "binding energy of the lowest pair, eV": {"r²SCAN": 0.62, "PBEsol": 0.52, "RPBE": 0.59, "optB86b-vdW": 0.5}, "activation energy at a fixed concentration of vacancies, eV": {"r²SCAN": 1.03, "PBEsol": 1.01, "RPBE": 0.91, "optB86b-vdW": 0.96}, "r²SCAN binding energy of a pair 4.46 Å apart, partly with the quicker settings, eV": -0.04, "the path's highest hop that moves the guest": {"in which": "the guest moves 1.8 Å", "its top over the lowest pair, eV": {"r²SCAN": 0.26, "PBEsol": 0.27, "RPBE": 0.24, "optB86b-vdW": 0.27}}, "directions": "That barrier is for travel in all three dimensions.", "agreement": "r²SCAN, PBEsol, RPBE and optB86b-vdW put the migration barrier from 1.46 to 1.64 eV, a spread of 11% of r²SCAN's value."}, "rates": {"about": "Each is log₁₀ of a rate in s⁻¹, as ν exp(−E/kT) with that functional's energy. ν is 3.5 THz, the frequency in a sine-shaped well of the limiting hop's r²SCAN height, length and mass. That leaves out the entropy and the number of equivalent hops, which can add two or more decades, and an error of 0.1 eV is 0.75 decades at 400 °C.", "one pair's passages over the highest saddle": {"100 °C": {"r²SCAN": -9.7, "PBEsol": -8.1, "RPBE": -7.6, "optB86b-vdW": -7.2}, "400 °C": {"r²SCAN": 0.2, "PBEsol": 1.1, "RPBE": 1.3, "optB86b-vdW": 1.6}, "800 °C": {"r²SCAN": 4.8, "PBEsol": 5.4, "RPBE": 5.5, "optB86b-vdW": 5.7}}, "one guest atom's, with equilibrium vacancies": {"100 °C": {"r²SCAN": -43.3, "PBEsol": -41.4, "RPBE": -37.4, "optB86b-vdW": -39.6}, "400 °C": {"r²SCAN": -18.4, "PBEsol": -17.4, "RPBE": -15.1, "optB86b-vdW": -16.3}, "800 °C": {"r²SCAN": -6.9, "PBEsol": -6.2, "RPBE": -4.8, "optB86b-vdW": -5.6}}}, "the lowest form, in r²SCAN": {"form": "The guest is on a site of Mo, 0.47 Å from its centre. Empty site: Mo (2.3 Å from the guest).", "guest's nearest atoms' distances, Å": {"Mo": [2.76, 2.76, 2.76, 2.95, 2.96, 2.96, 3.0, 3.0, 3.0, 3.19, 3.41, 3.41, 3.42]}, "guest's Bader charge, e": 1.11, "guest's Bader volume, Å³": 11.5, "guest's moment, μB": 0.0, "relaxation volume, Å³": 0.9, "atoms around the guest (x y z from it, Å)": "Mo -1.94 -1.38 1.38; Mo 1.38 -1.38 -1.94; Mo 1.38 1.94 1.38; Mo -1.86 -1.35 -1.86; Mo -1.86 1.86 1.35; Mo 1.35 1.86 -1.86; Mo -0.30 0.30 2.97; Mo 2.97 0.30 -0.30; Mo -0.30 -2.97 -0.30; Mo -1.84 1.84 -1.84; Mo -3.39 0.27 -0.27; Mo -0.27 0.27 -3.39; Mo -0.27 3.39 -0.27"}, "the highest saddle, in r²SCAN": {"on a hop in which": "an atom of Mo moves 2.62 Å", "that atom's nearest atoms' distances, Å": {"Mo": [2.61, 2.68, 2.69, 2.72, 2.73, 2.78, 3.13, 3.14], "Ca": [3.07]}, "guest's nearest atoms' distances, Å": {"Mo": [2.78, 2.78, 2.78, 2.84, 2.86, 2.86, 2.93, 3.07, 3.1, 3.15, 3.15, 3.24, 3.24, 3.24]}, "guest's Bader charge, e": 1.08, "guest's Bader volume, Å³": 10.8, "guest's moment, μB": 0.0, "relaxation volume, Å³": 0.7, "atoms around the guest (x y z from it, Å)": "Mo -1.54 -1.55 1.71; Mo -1.54 1.72 -1.55; Mo 1.72 -1.55 -1.54; Mo -1.52 1.70 1.70; Mo 1.71 -1.53 1.70; Mo 1.71 1.70 -1.54; Mo 1.69 1.69 1.69; Mo -0.96 -2.06 -2.07; Mo -3.10 0.08 0.08; Mo 0.14 0.14 -3.14; Mo 0.13 -3.15 0.14; Mo 0.09 0.09 3.23; Mo 0.09 3.24 0.09; Mo 3.24 0.08 0.08"}, "path": {"about": "Energies here are r²SCAN's with the quicker settings, over form A, which is the lowest with the final ones. These hops can be repeated without end, and each round advances the guest by 0.91 Å along [1 1 1] on average.", "forms": {"A": {"energy, eV": 0.0, "form": "The guest is on a site of Mo, 0.47 Å from its centre. Empty site: Mo (2.3 Å from the guest)."}, "B": {"energy, eV": 0.66, "form": "The guest is on a site of Mo, 0.02 Å from its centre. Empty site: Mo (4.4 Å from the guest)."}}, "hops": [{"from": "A", "to": "B", "in which": "an atom of Mo moves 2.62 Å", "top, eV": 1.65}, {"from": "B", "to": "A", "in which": "an atom of Mo moves 2.62 Å", "top, eV": 1.65}, {"from": "A", "to": "A", "in which": "the guest moves 1.8 Å", "top, eV": 0.25}]}, "run_times": ["r²SCAN relaxation of the perfect supercell, in our DFT code (108 atoms): 127 s on 16 vCPUs (AMD EPYC).", "r²SCAN single points at the full cutoff, on the fine mesh with a search for lower electronic states, and on the coarse mesh, in our DFT code, 2 runs (107 to 108 atoms): 882 to 1,016 s each on 16 vCPUs (AMD EPYC).", "single points in PBEsol, RPBE, optB86b-vdW, in our DFT code, 2 runs (107 to 108 atoms): 163 to 174 s each on 8 vCPUs (AMD EPYC).", "relaxations of a reference crystal or molecule in each functional, in our DFT code, 4 runs (1 to 4 atoms): 5 to 19 s each on 8 vCPUs (AMD EPYC, Intel Xeon 6975P-C).", "a search for forms and paths with the learned potential PET-OMat-S 1.0, which only proposes structures (107 atoms): 189 s on 8 vCPUs (AMD EPYC).", "a stretch of the search for the lowest path, which is many r²SCAN relaxations and elastic bands, in our DFT code (107 atoms): 57 s on one H100.", "r²SCAN single points at the full cutoff, on the fine mesh with a search for lower electronic states, and on the coarse mesh, in our DFT code, 4 runs (107 to 108 atoms): 43 to 63 s each on one H100.", "single points in PBEsol, RPBE, optB86b-vdW, in our DFT code, 2 runs (107 to 108 atoms): 17 to 27 s each on one H100.", "a search for single sites' forms with the learned potential PET-OMat-S 1.0, which only proposes structures, 2 runs (107 to 108 atoms): 48 to 127 s each on 4 vCPUs (AMD EPYC).", "r²SCAN relaxations of one site, in our DFT code, 2 runs (107 to 108 atoms): 155 to 197 s each on 8 vCPUs (AMD EPYC, AMD EPYC 9755)."]}